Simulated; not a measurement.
{"formula": "RbPt2Se3", "space_group": "R-3m", "property": "Seebeck coefficient against doping and temperature", "of": {"carriers": "holes"}, "method": {"name": "Boltzmann equation at a constant relaxation time, on r²SCAN's bands with spin–orbit coupling and without rVV10", "program": "The DFT code and BoltzTraP2 26.3.1", "known_error": "In our tests on 18 doped crystals with gaps under 1 eV in r²SCAN, it missed 76 measured coefficients by 24 μV/K in the median, and nine in ten by under 100."}, "notes": ["BoltzTraP2 interpolated the bands from 142 k-points that symmetry leaves distinct, and misses further points near the edges by about 1 meV.", "Each mass is that of one parabolic band with as many holes and the same conductivity or Seebeck coefficient. Those are of the holes alone, and count the undoped crystal's own among them.", "The values without an axis are for grains of all orientations side by side.", "While one sign of carrier conducts, the coefficient depends on how the relaxation time changes with energy, and not on its length. The second set of values has scattering in proportion to the density of states, which in doped crystals missed measurements by more, nearly always falling short, and sometimes had the wrong sign.", "The highest power factor is sought among the dopings of 10¹⁷ to 10²¹ per cm³ that give the coefficient the carriers' own sign, and leave the Fermi level within 0.5 eV of the gap.", "Doping only moves the Fermi level in the static crystal's bands, which is crude at 10²¹ per cm³. Phonon drag and polarons are left out, and whether the crystal can be so doped or so heated isn't calculated.", "The remaining notes are on the crystal's structure and ground state.", "The gap in r²SCAN+rVV10 is typically 20 to 30% too narrow, by our tests.", "With spin–orbit coupling a gap in r²SCAN+rVV10 is usually too narrow, so it needn't be nearer the real one than the gap without."], "caution": "Some of these results are doubtful; see the notes after them.", "structure": {"cell": {"a": 7.387, "c": 19.98}, "sites": [["Rb", "6c", 0, 0, 0.1999], ["Pt", "3a", 0, 0, 0], ["Pt", "9e", 0.5, 0, 0], ["Se", "18h", 0.1626, 0.8374, 0.6038]], "relaxed_in": "r²SCAN+rVV10", "starting_structure": "a calculated one from the Materials Project"}, "values": {"net_doping_per_cm3": [1e+18, 1e+19, 1e+20, 1e+21], "seebeck_coefficient_microvolt_per_K": {"300 K": [619, 422, 232, 78], "600 K": [710, 514, 317, 135], "900 K": [-71, 533, 364, 174]}, "seebeck_coefficient_with_scattering_by_density_of_states_microvolt_per_K": {"300 K": [544, 347, 160, 31], "600 K": [639, 448, 254, 84], "900 K": [-501, 371, 309, 128]}, "seebeck_coefficient_by_axis_microvolt_per_K": {"a": {"300 K": [626, 428, 239, 87], "600 K": [722, 526, 329, 148], "900 K": [-77, 545, 377, 187]}, "c": {"300 K": [604, 406, 215, 49], "600 K": [675, 478, 280, 84], "900 K": [-44, 487, 313, 112]}}, "conductivity_over_relaxation_time_1e18_per_ohm_m_s": {"300 K": [0.019, 0.19, 1.8, 13], "600 K": [0.013, 0.13, 1.3, 10], "900 K": [0.028, 0.1, 0.97, 8.4]}, "conductivity_over_relaxation_time_by_axis_1e18_per_ohm_m_s": {"a": {"300 K": [0.02, 0.2, 1.9, 15], "600 K": [0.015, 0.15, 1.4, 12], "900 K": [0.034, 0.12, 1.2, 10]}, "c": {"300 K": [0.018, 0.18, 1.6, 9.4], "600 K": [0.0098, 0.098, 0.94, 6.2], "900 K": [0.016, 0.061, 0.58, 4.2]}}, "undoped_seebeck_coefficient_microvolt_per_K": {"600 K": -593, "900 K": -447}, "undoped_seebeck_coefficient_with_scattering_by_density_of_states_microvolt_per_K": {"600 K": -826, "900 K": -569}, "undoped_seebeck_coefficient_by_axis_microvolt_per_K": {"a": {"600 K": -616, "900 K": -452}, "c": {"600 K": -501, "900 K": -421}}, "undoped_conductivity_over_relaxation_time_1e18_per_ohm_m_s": {"600 K": 0.0009, "900 K": 0.039}, "undoped_conductivity_over_relaxation_time_by_axis_1e18_per_ohm_m_s": {"a": {"600 K": 0.0011, "900 K": 0.047}, "c": {"600 K": 0.00053, "900 K": 0.021}}, "undoped_carriers_of_each_sign_per_cm3": {"600 K": 1.2e+16, "900 K": 6e+17}, "fermi_level_below_the_valence_band_top_eV": {"300 K": [-0.12, -0.06, 0.0, 0.1], "600 K": [-0.31, -0.19, -0.07, 0.07], "900 K": [-0.51, -0.35, -0.17, 0.03]}, "conductivity_mass_in_electron_masses": {"300 K": [1.4, 1.5, 1.5, 2.2], "600 K": [2.1, 2.1, 2.2, 2.7], "900 K": [2.9, 2.9, 2.9, 3.4]}, "seebeck_mass_in_electron_masses": {"300 K": [2.6, 2.7, 2.7, 2.7], "600 K": [2.7, 2.7, 2.7, 2.6], "900 K": [2.6, 2.6, 2.6, 2.6]}, "highest_power_factor_over_relaxation_time_1e10_W_per_m_K2_s": {"300 K": 12, "600 K": 20, "900 K": 26}, "doping_at_that_power_factor_per_cm3": {"300 K": 3e+20, "600 K": 6e+20, "900 K": 9e+20}, "seebeck_coefficient_at_that_power_factor_microvolt_per_K": {"300 K": 154, "600 K": 178, "900 K": 183}, "gap_of_these_bands_eV": 0.99}, "ground_state": {"method": "r²SCAN+rVV10", "program": "dft", "energy_above_hull_meV_per_atom": 0, "magnetic_order": "none"}, "notes_on_the_results": {"notes": ["The undoped crystal's own electrons and holes change the coefficient by 10 μV/K or more up to 10¹⁹ per cm³ at 900 K, and the second set's often at heavier doping and lower temperature too. Those values, of which some even have their sign reversed, hang on the gap, and on giving electrons and holes the same relaxation time. r²SCAN usually makes a gap too narrow. HSE06 gives these bands a gap of 1.53 eV.", "The bands have a gap of 0.99 eV, against a gap of 1.15 eV without spin–orbit coupling.", "Within 0.3 eV of their top, the valence bands have maxima at the zone-boundary point k = (0, 0.5, 1) (3 valleys) and at a point near k = (0.28, 0.43, 0.5) (6 valleys, 0.24 eV lower). Here k is in the reciprocal axes of the conventional cell. Valleys with a barrier of under 15 meV between them count as one.", "The undoped values hang on the gap, and the coefficient above all on the assumption that electrons and holes have the same relaxation time. At 600 K they hold only for a perfect crystal, since a real one's defects can outnumber so few carriers. At 300 K the gap is too wide for the sums to give them."]}, "run_times": {"this_property": ["r²SCAN single point, 2 runs (12 atoms): 10 s (3×3×3 k-mesh) and 17 s (5×5×5 k-mesh) on 4 vCPUs (AMD EPYC).", "r²SCAN single point with band energies, 2 runs (12 atoms, 3×3×3 k-mesh): 14 s (bands at 16 k-points) and 21 s (bands at 40 k-points) on 4 vCPUs (AMD EPYC).", "r²SCAN+SOC single point with band energies, 3 runs (12 atoms, 3×3×3 k-mesh): from 14 s (bands at 19 k-points) to 41 s (bands at 92 k-points) on 16 vCPUs (AMD EPYC), summing to 83 s.", "BoltzTraP2, band interpolation and Boltzmann transport (12 atoms, 13 bands, 142 irreducible k-points): 4 s on 4 vCPUs (Intel Xeon).", "BoltzTraP2, band interpolation and search for valleys (12 atoms, 13 bands, 142 irreducible k-points): 2 s on 4 vCPUs (Intel Xeon).", "Together these used 27 vCPU-minutes."]}}